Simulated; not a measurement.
{"formula": "RuGa", "space_group": "C2/m", "property": "electric field gradients and quadrupole couplings", "method": {"name": "r²SCAN", "program": "dft", "known_error": "In our tests on 74 crystals, 83 quadrupole couplings of various elements lay typically 10% from the measured ones, and within 25% four times in five, though small ones can be far off."}, "notes": ["The gradients are for atoms at rest. Vzz is the tensor's principal value of largest size. A coupling is the size of eQVzz/h, for the isotope's tabulated quadrupole moment Q (Stone, IAEA, INDC(NDS)-0833, 2021)."], "caution": "Some of these results are doubtful; see the notes after them.", "values": {"sites": {"Ru": {"Vzz_1e21_V_per_m2": -0.86, "asymmetry": 0.49, "isotope": "101Ru", "quadrupole_coupling_size_MHz": 9.61, "highest_NQR_line_MHz": 2.76}, "Ga": {"Vzz_1e21_V_per_m2": -6.36, "asymmetry": 0.28, "Vzz_axis": "at 34° to its shortest bond (to Ru)", "isotope": "69Ga", "quadrupole_coupling_size_MHz": 26.3, "highest_NQR_line_MHz": 13.3}}}, "structure": {"cell": {"a": 9.341, "b": 2.881, "c": 4.342, "beta": 108.52}, "sites": [["Ru", "4i", 0.1327, 0, 0.3047], ["Ga", "4i", 0.386, 0, 0.1999]], "relaxed_in": "r²SCAN", "starting_structure": "a calculated one from the Alexandria database"}, "ground_state": {"method": "r²SCAN", "program": "dft", "energy_above_hull_meV_per_atom": 67, "magnetic_order": "none"}, "notes_on_the_results": {"notes": ["By Löwdin's projections, Ga's p orbital along the axis of Vzz holds 0.79 electrons, and the two across it 0.66 each on average. These counts move charge from anions to cations, so they compare only between sites with like neighbours, and to about 0.03 electron. In our tests an imbalance of under 0.2 electron followed the gradient poorly.", "At Ru, a coarser mesh of k-points may change the gradient by up to a quarter, or by 0.04 × 10²¹ V/m² where it is small.", "The remaining notes are on the crystal's structure and ground state.", "Another structure of this formula, a measured one (COD 1523920) in space group Pm-3m, lies 63 meV per atom below the crystal."]}, "run_times": {"this_property": ["r²SCAN single point with electric field gradients, 2 runs (4 atoms): 22 s (7,695 k-points) and 43 s (19,773 k-points) on 16 vCPUs (Intel Xeon).", "r²SCAN single point (4 atoms, 4,096 k-points): 18 s on 16 vCPUs (Intel Xeon).", "Together these used 22 vCPU-minutes."]}}